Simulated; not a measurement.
{"formula": "C10H12S3", "space_group": "C2/m", "property": "relaxed structure and formation energy", "method": {"name": "r²SCAN+rVV10", "program": "dft", "known_error": "On molecular and organic crystals with hydrogen in our tests, none with a Hubbard U, it put 14 formation energies 0.1 eV per atom below their measured enthalpies, and made volumes 5% too small, on average. Its competing phases and elements may have used any of our builds. Put on one zero, their energies agreed within 0.13 meV per atom in nine of ten, but about one magnetic run in fifty ended in another state."}, "notes": ["The hull is built from a list of measured and predicted phases of these elements, in the same method. Most of those were relaxed by a learned potential and then loosely by DFT, which in a few left the potential's cell as it was.", "The formation energy leaves out zero-point energy, which matters with so much hydrogen.", "The cohesive energy is relative to free atoms, and not to free molecules.", "An organic compound can lie far above the hull and still keep, since its bonds change only over high barriers.", "The groups are judged by their atoms' distances, and leave out bonds to metals.", "A label such as C1 counts that element's sites, in the structure's order.", "The formation energy is relative to graphite, H₂ molecules and orthorhombic S₈.", "Our list of phases has no other structure of this formula, so none was compared.", "In a crystal of molecules, the gap in r²SCAN+rVV10 was typically 35 to 45% narrower than by G₀W₀ in our tests."], "structure": {"cell": {"a": 14.017, "b": 11.135, "c": 7.898, "beta": 125.35}, "sites": [["C", "4i", 0.1384, 0, 0.2652], ["C", "4i", 0.3329, 0, 0.2435], ["C", "8j", 0.1299, 0.2171, 0.2508], ["C", "8j", 0.156, 0.3371, 0.2017], ["C", "8j", 0.1741, 0.1112, 0.2314], ["C", "8j", 0.2434, 0.3881, 0.8325], ["H", "4i", 0.3895, 0, 0.19], ["H", "4i", 0.3903, 0, 0.4136], ["H", "8j", 0.1076, 0.4072, 0.2174], ["H", "8j", 0.1318, 0.3378, 0.0428], ["H", "8j", 0.1889, 0.3075, 0.7715], ["H", "8j", 0.2057, 0.1172, -0.0025], ["H", "8j", 0.2494, 0.3579, 0.3059], ["S", "4i", 0.0428, 0, 0.3405], ["S", "8j", 0.0402, 0.21, 0.3294]], "relaxed_in": "r²SCAN+rVV10", "before_relaxation": {"source": "a measured one from the Crystallography Open Database", "space_group": "C2/m", "cell": {"a": 14.033, "b": 11.195, "c": 8.21, "beta": 124.26}, "sites": [["C", "4i", 0.1349, 0, 0.262], ["C", "4i", 0.332, 0, 0.2504], ["C", "8j", 0.1286, 0.2156, 0.2526], ["C", "8j", 0.1587, 0.3364, 0.2135], ["C", "8j", 0.1723, 0.1108, 0.2339], ["C", "8j", 0.2416, 0.3893, 0.8215], ["H", "4i", 0.377, 0, 0.198], ["H", "4i", 0.379, 0, 0.393], ["H", "8j", 0.121, 0.389, 0.239], ["H", "8j", 0.132, 0.348, 0.073], ["H", "8j", 0.1957, 0.313, 0.767], ["H", "8j", 0.213, 0.1129, 0.028], ["H", "8j", 0.242, 0.357, 0.3], ["S", "4i", 0.0371, 0, 0.3296], ["S", "8j", 0.0355, 0.2084, 0.3213]]}}, "values": {"formation_energy_eV_per_atom": -0.058, "energy_above_hull_meV_per_atom": 96, "cohesive_energy_eV_per_atom": 4.63, "band_gap_eV": 2.17, "gap_is_direct": false, "least_direct_gap_eV": 2.21, "density_g_per_cm3": 1.51, "volume_Å3_per_atom": 10.05, "magnetic_order": "none", "covalent_groups_of_non_metals_per_formula_unit": {"C10H12S3": 1}, "dimensions_of_bonding": 0, "is_polar": false, "nearest_neighbours_Å": {"C–H": 1.09, "C–C": 1.38, "C–S": 1.7}, "neighbours": {"C1 and C3": "2 C at 1.38 to 1.49 Å (122 to 123° apart) and 1 S at 1.70 to 1.75 Å", "C2 and C6": "2 H at 1.09 to 1.10 Å (107° apart) and 2 C at 1.51 to 1.52 Å (C–C–C 110 to 111°)", "C4": "3 H (2 at 1.09 and 1 at 1.10 Å) and 1 C at 1.49 Å", "C5": "3 C (1 at 1.38, 1 at 1.42 and 1 at 1.51 Å)", "H1, H2, H3, H4, H5, H6 and H7": "1 C at 1.09 to 1.10 Å", "S1": "1 C at 1.75 Å and 2 S at 2.34 Å", "S2": "1 C at 1.70 Å and 1 S at 2.34 Å (C–S–S 93°)"}, "lowest_mixture_of_other_formulas": [{"formula": "CH4", "space_group": "I-43m", "share_of_atoms": 0.6, "formation_energy_eV_per_atom": -0.258, "structure_is_from": "the Materials Project"}, {"formula": "C", "share_of_atoms": 0.28}, {"formula": "S", "share_of_atoms": 0.12}], "energy_above_that_mixture_meV_per_atom": 96}, "measured": ["Measured at 300 K: a = 14.033 Å, b = 11.195 Å, c = 8.210 Å and β = 124.26° (Inorganic Chemistry, 2013; COD 4336160). The relaxed volume is 5.7% smaller. In the measured cell, the relaxed fractional coordinates put every atom but H within 0.09 Å of its measured place, and every H within 0.28 Å. A measured place of H is often rough, above all where it was found with X-rays, which hardly see H and put it too near the atom that it is bonded to."], "notes_on_the_results": {"notes": ["DFT reaches this structure both by itself and after a learned potential has taken the relaxation's first steps. No distortion of lower symmetry was looked for, except any that an order of spins or orbitals brings, so the crystal may be unstable against one.", "Its volume ends 6% smaller than in the measured structure from which it began. The calculation leaves out thermal and zero-point expansion.", "The strongest bonds, judged by their lengths, form separate C₁₀H₁₂S₃ groups, and the shortest contact between those is H–H at 2.07 Å. Between atoms other than H it is S–S at 3.36 Å.", "No moments survive from a start with parallel spins.", "The band gap is indirect, from the zone-boundary point k = (1, 0, 0) to the zone-boundary point k = (1, 0, −0.5). The least direct gap lies at a point near k = (1.19, 0, −0.29). Here k is in the reciprocal axes of the conventional cell."]}, "run_times": {"relaxation_and_ground_state": ["The learned potential PET-MAD, first guess at the structure, which DFT may not use (50 atoms): 20 s on 4 vCPUs (AMD EPYC).", "r²SCAN+rVV10 single point, 2 runs (50 atoms, spin-polarised): 10 s (18 k-points) and 10 s (24 k-points) on 16 vCPUs.", "r²SCAN+rVV10 relaxation, 5 runs (50 atoms): from 9 s (24 k-points, 2 steps) to 19 s (18 k-points, 13 steps) on 16 vCPUs (AMD EPYC), summing to 63 s.", "r²SCAN+rVV10 single point with band energies, 3 runs (50 atoms, 24 k-points): from 9 s (bands at 17 k-points) to 16 s (bands at 67 k-points) on 16 vCPUs (AMD EPYC), summing to 35 s.", "Together these used 33 vCPU-minutes."]}}